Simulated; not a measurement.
{"formula": "RuGa2", "space_group": "Fddd", "property": "relaxed structure and ground state", "method": {"name": "PBE", "program": "VASP 6.6.1", "in_general": "The crystal is relaxed with density functional theory in VASP, a plane-wave PAW code, using PBE, a GGA functional, with spin. DFT starts from a learned potential's guess (PET-MAD or PET-OMat) where that lies near the starting structure, and from the starting structure too where the guess goes far. A few collinear magnetic orders are tried wherever a moment survives, and the relaxation keeps the starting symmetry unless such an order lowers it. All this is at 0 K, for perfectly ordered crystals, without zero-point energy, spin–orbit coupling, a Hubbard U or long-range dispersion forces. VASP gives the energies, forces and stresses, and our own optimiser moves the atoms and the cell, with the stress corrected for the finite cutoff."}, "values": {"volume_Å3_per_atom": 14.46, "density_g_per_cm3": 9.21, "formation_energy_eV_per_atom": -0.382, "band_gap_eV": 0.11, "least_direct_gap_eV": 0.84, "magnetic_order": "none"}, "structure": {"origin_choice": 2, "cell": {"a": 4.785, "b": 8.274, "c": 8.765}, "sites": [["Ru", "8a", 0.125, 0.125, 0.125], ["Ga", "16f", 0.125, 0.4552, 0.125]], "relaxed_in": "PBE", "starting_structure": "a calculated one from the Materials Project", "before_relaxation": {"space_group": "Fddd", "origin_choice": 2, "cell": {"a": 4.727, "b": 8.189, "c": 8.69}, "sites": [["Ru", "8a", 0.125, 0.125, 0.125], ["Ga", "16f", 0.125, 0.4559, 0.125]]}}, "notes_on_the_results": {"notes": ["Relaxed RuGa₂: space group Fddd, 6 atoms in the primitive cell, 14.46 Å³ per atom, 9.21 g/cm³", "Neighbours: Ru has 10 Ga (4 at 2.58, 2 at 2.73 and 4 at 2.77 Å). Ga has 5 Ru (2 at 2.58, 1 at 2.73 and 2 at 2.77 Å) and 5 Ga (2 at 2.60, 2 at 2.74 and 1 at 2.81 Å). The shortest Ru–Ru distance is 3.24 Å.", "Formation energy: −0.382 eV per atom, from hcp Ru (space group P6_3/mmc) and α-Ga (space group Cmce).", "Magnetism: no moments survive from a start with parallel spins.", "Band gap (PBE): 0.11 eV, indirect, from Γ to a point near k = (0.68, 0, 0). The least direct gap is 0.84 eV, at a point near k = (0, 0, 0.55). Here k is in the reciprocal axes of the conventional cell."]}, "run_times": {"this_calculation": ["VASP, PBE single point, 3 runs (6 atoms): from 21 s (63 k-points, spin-polarised, light settings) to 30 s (240 k-points) on 16 vCPUs (AMD EPYC), summing to 80 s.", "The learned potential PET-OMat, finite-difference Hessian to precondition DFT's relaxation (6 atoms): 12 s on 4 vCPUs (AMD EPYC).", "VASP, PBE relaxation (6 atoms, 5×5×5 k-mesh, 3 steps): 43 s on 16 vCPUs (AMD EPYC).", "VASP, PBE single point with band energies (6 atoms, 240 k-points, bands at 301 k-points): 90 s on 16 vCPUs (AMD EPYC).", "Together these used 58 vCPU-minutes."]}}